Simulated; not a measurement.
{"formula": "ZnCr2S4", "space_group": "Fd-3m", "property": "the optical frequencies, with the atoms that move in each", "method": {"name": "lattice dynamics at Γ, starting from the crystal as relaxed in PBE+D3", "program": "our DFT code", "run_in": "PBE+D3", "as_run": ["Our DFT code calculated the vibrations at Γ by perturbation theory in PBE+D3, for the relaxed crystal, in its magnetic order and averaged over that order's domains."], "in_general": "The harmonic frequencies at the zone centre of the primitive cell are calculated in the ground state's own method and magnetic order, for a metal or an insulator. They leave out the longitudinal shift, anharmonicity and the rest of the zone, so they can't show that a crystal is stable. Against 15 or more crystals' measurements, r²SCAN's and HSE06's highest frequency was typically 2 or 3% off, more if soft. Our DFT code gives the force constants, or VASP the forces on displaced atoms, from which our own scripts take them. The scripts impose the crystal's symmetry and the acoustic sum rule, and find the modes."}, "notes": ["Our DFT code calculated the vibrations at Γ by perturbation theory in PBE+D3, for the relaxed crystal, in its magnetic order and averaged over that order's domains."], "caution": "Some of these results are doubtful; see the notes after them.", "structure": {"origin_choice": 2, "cell": {"a": 9.965}, "sites": [["Zn", "8a", 0.125, 0.125, 0.125], ["Cr", "16d", 0.5, 0.5, 0.5], ["S", "32e", 0.2594, 0.2594, 0.2594]], "relaxed_in": "PBE+D3", "starting_structure": "a measured one from the Crystallography Open Database"}, "values": {"lowest_optical_vibration_at_Γ_in_cm⁻¹": 115, "highest_vibration_at_Γ_without_the_longitudinal_shift_in_cm⁻¹": 380}, "notes_on_the_results": {"notes": ["Optical vibrations at Γ in cm⁻¹, each with the element that has the largest share of its kinetic energy: 115 (×3, 45% Zn), 130 (×3, 86% Zn), 135 (×3, 57% Cr), 193 (×2, 77% Cr), 237 (×3, 100% S), 241 (×3, 53% Cr), 249 (×2, 100% S), 268 (83% Cr), 284 (×3, 95% S), 295 (×3, 57% S), 301 (×2, 77% S), 319 (×3, 52% Cr), 346 (×3, 91% S), 369 (×3, 66% S), 374 (83% S), 380 (100% S). In a polar crystal these are the transverse frequencies.", "Each element's frequency in cm⁻¹, if one of its atoms moved in every primitive cell, all in step, with the other atoms held, as a root mean square over sites and directions: Zn 168, Cr 244 and S 282. The root mean square of all the frequencies at Γ, with the three acoustic ones as zero, is 258 cm⁻¹."], "on_the_method": {"caveats": ["D3's coefficients change steeply with this crystal's size, which may have given it a false cell, energy, modulus or magnetic order."]}}, "run_times": {"this_calculation": ["Our DFT code, PBE+D3 DFPT Γ-point phonons with their ground state (28 atoms, 64 k-points, spin-polarised): 38 min on 16 vCPUs (AMD EPYC)."]}}